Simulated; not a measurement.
{"material": "amorphous Ta₇₂Ga₁₇Hf₁₁ oxide", "family": "optical oxide films and glasses", "design": {"base": "Ta", "second": "Ga", "second_percent": 17, "third": "Hf", "third_percent": 11, "fourth": null, "fourth_percent": 0}, "nominal_atomic_percent": {"Ga": 5.19, "Hf": 3.36, "O": 69.47, "Ta": 21.98}, "method": "One cell of this glass, which learned potentials quenched from the melt and DFT then relaxed. One cell's values scatter about the glass's. Springs kept the hot anions from pairing. So fast a quench leaves more disorder than a real glass has, and the composition may really crystallise or unmix. VASP then calculated the cells in r²SCAN+rVV10 at one k-point, without spin. A learned potential proposes how the ions follow a strain or a field, and directions in which it slides are pinned. That can leave one cell's modulus a fifth too high. The moduli are Voigt's averages, an upper bound. Neighbours are counted within 1.32 times the cation's usual distance to its three nearest anions, and their means are over the cations. The mean bond length averages each kind of bond's median. The formation energy is from the elements' crystals and molecules, with no correction. The electrons' responses are plain r²SCAN's. The spectrum is of independent electrons on a finer mesh, with the empty bands raised by HSE06's shift. Tauc's line is fitted where α is 30,000 to 200,000 per cm, and no gap is given where it ends well below the cells' lowest transitions. The index is at 633 nm, from ε∞ in a finite field, with that spectrum's dispersion.", "check_against_measurements": {"summary": "Against measurements on dense films and bulk glasses of oxides and oxynitrides, this method's mean error, and its root-mean-square error in a change, were: density 1% low and 5% (45 cases); Young's modulus 18% low and 21% (29 cases); index 1% high and 3% (34 cases); dielectric constant κ 3% low and 37% (76 cases); Tauc gap 13% low and 23% (31 cases, and 1 with no value). Over amorphous materials of all sorts, they were 1% high and 2% for 50 bond lengths, and 1% high and 13% for 53 coordination numbers. No formation energy or thermal conductivity was compared.", "properties": {"density": {"bar": "met", "least_change_taken_as_resolved": "12%"}, "Young's modulus": {"bar": "missed, with an error in a change of 21% (23% among films), against a bar of 11% and 64% for predicting no change", "least_change_taken_as_resolved": "26%"}, "refractive index": {"bar": "missed, with an error in a change of 4.1% among films, against a bar of 3.5% and 19% for predicting no change", "least_change_taken_as_resolved": "7%"}, "dielectric constant κ": {"bar": "missed, with an error in a change of 37% (45% among films), against a bar of 15% and 90% for predicting no change", "least_change_taken_as_resolved": "57%"}, "Tauc gap": {"bar": "missed, with an error in a change of 23%, against a bar of 9% and 39% for predicting no change", "least_change_taken_as_resolved": "26%"}, "mean bond length": {"bar": "missed, with an error in a change of 2.7% among films, against a bar of 2% and 22% for predicting no change", "least_change_taken_as_resolved": "4%"}, "mean coordination number": {"bar": "missed, with an error in a change of 13% (15% among films), against a bar of 10% and 69% for predicting no change", "least_change_taken_as_resolved": "17%"}}}, "atoms_in_the_cell": {"Ga": 5, "Hf": 4, "O": 68, "Ta": 21}, "density_g_per_cm3": 7.628, "youngs_modulus_gpa": 97.766, "mean_coordination": 5.533, "mean_bond_length_angstrom": 1.968, "formation_energy_ev_per_atom": -2.974, "static_dielectric_constant": 17.086, "refractive_index": 2.079, "tauc_gap_ev": 4.747, "bulk_modulus_gpa": 71.333, "shear_modulus_gpa": 38.443, "electronic_dielectric_constant": 4.16, "hse06_gap_between_levels_at_gamma_ev": 4.787, "failures": [], "structure_from_the_learned_potential": {"cubic_cell_side_angstrom": 10.944, "positions_angstrom": {"Ga": [[5.222, 1.745, 9.894], [4.393, 10.832, 4.835], [0.057, 0.053, 2.21], [3.185, 8.166, 5.399], [5.703, 10.312, 0.838]], "Hf": [[5.277, 10.035, 8.319], [6.822, 5.041, 9.673], [3.423, 4.411, 10.687], [7.694, 6.899, 4.538]], "O": [[10.706, 2.851, 10.843], [10.518, 9.801, 6.558], [1.598, 1.269, 7.859], [9.808, 0.052, 3.591], [6.862, 9.019, 7.796], [6.717, 4.077, 5.075], [1.366, 0.672, 10.425], [6.335, 6.482, 6.0], [6.378, 10.13, 10.055], [7.491, 10.257, 1.362], [8.356, 0.178, 6.213], [8.603, 8.074, 6.17], [3.341, 6.472, 4.783], [5.041, 5.856, 8.364], [7.58, 1.613, 4.105], [6.276, 6.495, 3.076], [6.338, 1.286, 8.45], [2.132, 3.565, 9.367], [4.307, 5.009, 1.492], [0.185, 1.182, 5.72], [8.263, 2.975, 1.707], [4.104, 8.384, 7.023], [8.616, 2.654, 6.643], [0.074, 6.608, 10.445], [2.415, 6.25, 7.324], [0.922, 3.986, 6.474], [5.106, 8.686, 1.595], [9.404, 5.412, 5.685], [6.024, 6.354, 0.058], [0.398, 6.805, 2.299], [8.721, 0.533, 9.382], [1.87, 8.734, 0.28], [5.149, 3.589, 10.028], [10.092, 10.506, 0.718], [3.842, 9.217, 3.989], [3.958, 0.474, 9.303], [9.916, 4.975, 8.39], [10.563, 7.403, 7.79], [8.664, 5.489, 10.803], [3.099, 7.27, 1.969], [9.604, 3.086, 4.341], [0.727, 1.79, 2.335], [1.298, 4.571, 3.904], [2.855, 0.207, 5.708], [3.054, 2.714, 0.96], [10.22, 2.449, 8.344], [3.118, 2.931, 3.414], [8.014, 3.228, 9.938], [1.515, 8.837, 5.717], [10.595, 4.362, 2.093], [5.484, 1.337, 0.738], [2.922, 6.379, 10.149], [8.931, 8.43, 10.09], [8.597, 5.333, 3.322], [1.784, 9.76, 8.358], [6.938, 8.783, 4.419], [3.957, 4.245, 6.167], [5.942, 3.367, 2.733], [7.74, 6.427, 8.603], [9.749, 7.493, 4.148], [1.505, 9.954, 2.642], [3.636, 10.503, 0.854], [6.749, 3.947, 7.853], [4.038, 8.776, 9.465], [1.774, 4.9, 0.971], [0.718, 6.449, 5.265], [5.575, 10.551, 6.197], [4.772, 0.743, 3.289]], "Ta": [[4.563, 2.279, 2.273], [5.144, 6.687, 1.668], [10.033, 4.051, 6.817], [1.617, 3.37, 2.313], [10.589, 7.998, 6.0], [5.77, 4.803, 6.49], [2.316, 5.157, 5.656], [9.464, 6.789, 9.215], [7.343, 9.566, 6.079], [3.666, 7.089, 8.437], [10.513, 5.72, 3.699], [2.519, 10.179, 10.018], [3.119, 9.195, 2.15], [1.274, 10.788, 6.611], [8.112, 2.06, 8.45], [0.898, 2.193, 9.314], [7.735, 3.355, 3.577], [9.4, 1.218, 4.936], [9.421, 3.915, 0.644], [8.509, 10.14, 10.764], [1.422, 6.814, 0.725]]}}, "structure_relaxed_by_dft": {"cubic_cell_side_angstrom": 10.901, "positions_angstrom": {"Ga": [[5.197, 1.728, 9.852], [4.436, 10.818, 4.78], [0.003, 0.015, 2.238], [3.228, 8.132, 5.373], [5.653, 10.289, 0.893]], "Hf": [[5.258, 10.016, 8.28], [6.789, 4.998, 9.654], [3.413, 4.41, 10.628], [7.654, 6.86, 4.543]], "O": [[10.754, 2.923, 10.796], [10.471, 9.802, 6.382], [1.619, 1.262, 7.814], [9.738, 10.889, 3.65], [6.864, 9.007, 7.8], [6.748, 4.102, 5.08], [1.339, 0.68, 10.384], [6.29, 6.485, 6.01], [6.323, 10.108, 10.047], [7.441, 10.211, 1.41], [8.332, 0.221, 6.326], [8.573, 8.023, 6.16], [3.389, 6.44, 4.733], [5.004, 5.784, 8.334], [7.57, 1.599, 4.136], [6.231, 6.439, 3.084], [6.289, 1.263, 8.393], [2.185, 3.556, 9.288], [4.254, 4.876, 1.565], [0.241, 1.248, 5.691], [8.286, 2.906, 1.72], [4.14, 8.359, 7.0], [8.578, 2.661, 6.597], [0.044, 6.555, 10.376], [2.439, 6.226, 7.249], [0.953, 4.002, 6.459], [5.051, 8.604, 1.573], [9.406, 5.441, 5.658], [5.886, 6.256, 0.063], [0.363, 6.81, 2.255], [8.668, 0.531, 9.363], [1.845, 8.71, 0.289], [5.153, 3.573, 10.019], [10.024, 10.446, 0.724], [3.858, 9.193, 3.956], [3.918, 0.476, 9.254], [9.853, 4.958, 8.341], [10.526, 7.419, 7.758], [8.589, 5.483, 10.782], [3.048, 7.204, 1.98], [9.604, 3.079, 4.374], [0.667, 1.751, 2.332], [1.304, 4.564, 3.849], [2.893, 0.218, 5.671], [3.0, 2.692, 0.918], [10.179, 2.425, 8.299], [3.067, 2.909, 3.389], [8.01, 3.194, 9.918], [1.552, 8.789, 5.722], [10.547, 4.341, 2.088], [5.449, 1.36, 0.745], [2.911, 6.376, 10.12], [8.86, 8.382, 10.06], [8.565, 5.302, 3.304], [1.735, 9.72, 8.308], [6.909, 8.749, 4.419], [3.965, 4.203, 6.105], [5.97, 3.39, 2.743], [7.67, 6.391, 8.558], [9.698, 7.488, 4.116], [1.464, 9.882, 2.678], [3.599, 10.476, 0.871], [6.745, 3.891, 7.839], [3.996, 8.757, 9.424], [1.749, 4.884, 0.932], [0.756, 6.438, 5.191], [5.582, 10.525, 6.178], [4.792, 0.804, 3.248]], "Ta": [[4.538, 2.362, 2.247], [5.061, 6.606, 1.707], [10.007, 4.031, 6.762], [1.561, 3.332, 2.251], [10.566, 7.96, 5.943], [5.755, 4.788, 6.493], [2.33, 5.116, 5.567], [9.402, 6.771, 9.154], [7.351, 9.534, 6.081], [3.653, 7.062, 8.393], [10.482, 5.712, 3.655], [2.496, 10.14, 9.965], [3.078, 9.146, 2.144], [1.299, 10.753, 6.543], [8.073, 2.042, 8.389], [0.922, 2.197, 9.259], [7.734, 3.348, 3.573], [9.371, 1.204, 4.978], [9.367, 3.891, 0.613], [8.428, 10.091, 10.736], [1.398, 6.786, 0.687]]}}, "run_times": ["melt and quench on the learned potential PET-MAD-S 1.6, 6 runs (98 to 102 atoms): 5,627 to 9,363 s each on 4 vCPUs (AMD EPYC).", "r²SCAN+rVV10 relaxation in VASP, 6 runs (98 to 102 atoms): 803 to 2,530 s each on 16 vCPUs (AMD EPYC, Intel Xeon).", "r²SCAN response to a field in VASP, 4 runs (98 to 102 atoms): 1,320 to 1,817 s each on 16 vCPUs (Intel Xeon).", "r²SCAN+rVV10 force constants in VASP, 4 runs (98 to 102 atoms): 923 to 1,598 s each on 16 vCPUs (AMD EPYC, Intel Xeon).", "r²SCAN+rVV10 elastic constants in VASP, 6 runs (98 to 102 atoms): 1,711 to 2,805 s each on 16 vCPUs (AMD EPYC, Intel Xeon).", "HSE06 levels in VASP, 4 runs (98 to 102 atoms): 269 to 382 s each on 16 vCPUs (Intel Xeon).", "r²SCAN optical spectrum in VASP, 4 runs (98 to 102 atoms): 473 to 681 s each on 16 vCPUs (Intel Xeon)."]}